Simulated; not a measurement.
{"formula": "BiOSe", "space_group": "I4/mmm", "property": "band gap", "method": {"name": "HSE06, without phonons or spin–orbit coupling, but for the values that name the coupling", "program": "dft", "known_error": "In our tests on 56 compounds of Tl, Pb or Bi, HSE06 without spin–orbit coupling missed the measured gap by 0.5 eV on average, and was usually too wide."}, "notes": ["HSE06's band edges were sought on its k-mesh, at points where the ground state's bands lie at or near their edges, and where its own levels pointed to a narrower gap. So a place that symmetry doesn't fix is usually taken from those bands, and is only rough.", "The change that spin–orbit coupling makes to the gap is from HSE06 made self-consistent with it.", "In our tests on 16 gaps under 4 eV, HSE06 with the coupling was 0.2 eV narrower than measured on average, and it can be 1 eV narrower in an ionic crystal.", "Coordinates of k are in the reciprocal axes of the conventional cell.", "The remaining notes are on the crystal's structure and ground state.", "The ground state's two gaps alone don't show whether spin–orbit coupling has inverted the bands."], "values": {"band_gap_eV": 1.04, "gap_type": "indirect", "valence_top_at": "near k = (0.45, 0, 0.06)", "conduction_bottom_at": "near k = (0, 0, 0.27)", "least_direct_gap_eV": 1.28, "least_direct_gap_at": "near k = (0.26, 0.24, 1)", "band_gap_with_spin_orbit_eV": 0.86, "least_direct_gap_with_spin_orbit_eV": 0.99}, "structure": {"cell": {"a": 3.994, "c": 15.541}, "sites": [["Bi", "4e", 0, 0, 0.1694], ["O", "4d", 0, 0.5, 0.25], ["Se", "4e", 0, 0, 0.4246]], "relaxed_in": "r²SCAN", "starting_structure": "a calculated one from the Alexandria database"}, "ground_state": {"method": "r²SCAN", "program": "dft", "energy_above_hull_meV_per_atom": 39, "band_gap_eV": 0.64, "band_gap_with_spin_orbit_eV": 0.51, "magnetic_order": "none"}, "run_times": {"this_property": ["HSE06 single point with band energies (6 atoms, 147 k-points, bands at 5 k-points): 53 s on 16 vCPUs (Intel Xeon).", "HSE06+SOC single point with band energies (6 atoms, 147 k-points, bands at 3 k-points): 2.6 min on 16 vCPUs (AMD EPYC).", "Together these used 55 vCPU-minutes."]}}